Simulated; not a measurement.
{"formula": "Ca2LaBiN", "space_group": "P4/mmm", "property": "relaxed structure and formation energy", "method": {"name": "r²SCAN+rVV10", "program": "our DFT code"}, "notes": ["A learned potential took the relaxation's first steps, and DFT finished it. No distortion of lower symmetry was looked for, except any that an order of spins or orbitals brings, so the crystal may be unstable against one.", "The values with spin–orbit coupling rest on a further run, with no atom moved. All the others leave it out. In our tests on six compounds, our DFT code and VASP differed by 0.01 eV per atom on average in the coupling's effect on the formation energy.", "The hull is built from a list of measured and predicted phases of these elements, in the same method. Most of those were relaxed by a learned potential and then loosely by DFT, which in a few left the potential's cell as it was.", "Without spin–orbit coupling, which lowers free atoms of Tl, Pb, Bi and Po, the cohesive energy is too high.", "The states at the Fermi level are averaged over about 0.1 eV.", "The formation energy is relative to fcc Ca, double hcp La, rhombohedral Bi and N₂ molecules.", "Our list of phases has no other structure of this formula, so none was compared."], "values": {"formation_energy_eV_per_atom": -1.183, "energy_above_hull_meV_per_atom": 59, "cohesive_energy_eV_per_atom": 4.38, "band_gap_eV": 0.0, "states_at_fermi_level_per_eV_per_atom": 0.45, "unenhanced_sommerfeld_coefficient_mJ_per_K2_per_mol_of_atoms": 1.07, "density_g_per_cm3": 6.02, "volume_Å3_per_atom": 24.4, "magnetic_order": "none", "formation_energy_with_spin_orbit_eV_per_atom": -1.166, "band_gap_with_spin_orbit_eV": 0.0, "states_at_fermi_level_with_spin_orbit_per_eV_per_atom": 0.45, "dimensions_of_bonding": 3, "is_polar": false, "nearest_neighbours_Å": {"Ca–N": 2.46, "La–N": 2.51, "La–Bi": 3.49}, "neighbours": {"Ca": "2 N at 2.46 Å (180° apart), 4 Ca at 3.49 Å, 4 La at 3.52 Å and 4 Bi at 3.52 Å", "La": "2 N at 2.51 Å (180° apart), 4 Bi at 3.49 Å and 8 Ca at 3.52 Å", "Bi": "4 La at 3.49 Å and 8 Ca at 3.52 Å [cuboctahedron]", "N": "4 Ca at 2.46 Å and 2 La at 2.51 Å [NCa₄La₂ octahedron]"}, "lowest_mixture_of_other_formulas": [{"formula": "Ca3BiN", "space_group": "Pm-3m", "share_of_atoms": 0.667, "formation_energy_eV_per_atom": -1.254, "structure_is_from": "the Materials Project"}, {"formula": "La2BiN", "space_group": "P4/nmm", "share_of_atoms": 0.267, "formation_energy_eV_per_atom": -1.521, "structure_is_from": "the Materials Project"}, {"formula": "La", "share_of_atoms": 0.067}], "energy_above_that_mixture_meV_per_atom": 59}, "structure": {"cell": {"a": 4.929, "c": 5.022}, "sites": [["Ca", "2e", 0, 0.5, 0.5], ["La", "1a", 0, 0, 0], ["Bi", "1c", 0.5, 0.5, 0], ["N", "1b", 0, 0, 0.5]], "relaxed_in": "r²SCAN+rVV10", "before_relaxation": {"source": "a calculated one from the Alexandria database", "space_group": "P4/mmm", "cell": {"a": 4.986, "c": 5.05}, "sites": [["Ca", "2e", 0, 0.5, 0.5], ["La", "1a", 0, 0, 0], ["Bi", "1c", 0.5, 0.5, 0], ["N", "1b", 0, 0, 0.5]]}}, "notes_on_the_results": {"notes": ["No moments survive from a start with parallel spins."], "on_the_method": {"known_error": "On compounds with a large volume per atom in our tests, it missed measured formation enthalpies by 0.06 eV per atom and volumes by 1.7% on average. Its competing phases and elements may have used any of our builds. Put on one zero, their energies agreed within 0.13 meV per atom in nine of ten, but about one magnetic run in fifty ended in another state."}}, "run_times": {"relaxation_and_ground_state": ["The learned potential PET-MAD, first guess at the structure, which DFT may not use (5 atoms): 9 s on 4 vCPUs (Intel Xeon).", "Our DFT code, r²SCAN+rVV10 single point, 4 runs (5 atoms): from 9 s (250 k-points, light settings) to 13 s (250 k-points, spin-polarised, light settings) on 4 vCPUs (AMD EPYC), summing to 46 s.", "Our DFT code, r²SCAN+rVV10 relaxation (5 atoms, 320 k-points, 5 steps): 14 s on 4 vCPUs (AMD EPYC).", "Our DFT code, r²SCAN+rVV10 single point with band energies (5 atoms, 360 k-points, bands at 186 k-points): 10 s on 4 vCPUs (AMD EPYC).", "Our DFT code, r²SCAN+rVV10 single point with density of states (5 atoms, 216 k-points, 1,728-point k-mesh for the density of states): 14 s on 4 vCPUs (AMD EPYC).", "Our DFT code, r²SCAN+rVV10+SOC single point with density of states (5 atoms, 216 k-points, 1,728-point k-mesh for the density of states): 14 s on 16 vCPUs (AMD EPYC).", "Together these used 9.9 vCPU-minutes."]}}